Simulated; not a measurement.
{"title": "A matched pair for the selective deposition of Ru: RuCpEt(CO)₂, with no inhibitor, on oxidised TiN and on SiO₂", "precursor": "RuCpEt(CO)₂ [dicarbonyl(cyclopentadienyl)(ethyl)ruthenium]", "co-reactant": "H₂ [hydrogen]", "series": ["Selective deposition: RuCpEt(CO)₂ [dicarbonyl(cyclopentadienyl)(ethyl)ruthenium], with no inhibitor, on two surfaces. The first is each member in turn, and the second is amorphous SiO₂ with 4.1 OH per nm²", "Selective deposition: each precursor, with no inhibitor, on two surfaces. The first is TiN(111), with a full layer of O in the places of the next N, and H on one O in three, and the second is amorphous SiO₂ with 4.1 OH per nm²"], "method": "Plane-wave PAW DFT, on periodic slabs. Learned potentials quenched any glass and proposed the poses and paths, and r²SCAN+rVV10 refined the lowest, so it gives the structures, bond lengths and charges. The other functionals' energies are single points on those structures, with hybrids only where the slab has a gap. A lower pose or path may exist, and only a few sorts of first reaction were searched.", "known_errors": "Such calculations failed our test of whether they predict a measured selectivity. A kinetic rule, which we fixed beforehand, turned their energies into a call of growth on one surface, on the other, or with no selectivity. It was right for 22 of 50 published cases (44%), where always saying “no selectivity” is right for 25. Of the 25 selective cases it got 6 and had 3 backwards, and it called 9 of the other 25 selective. Where all the functionals agreed it was right for 19 of 38. On 24 further cases it got 11, as does that same guess. This tests the slabs, the energies and that rule together, and says nothing of any one energy's accuracy. The simpler comparisons of rates that are given here weren't tested themselves, and neither they nor the methods' agreement should be read as a forecast of whether or where a film grows. Each surface is one small, ideal patch, which is taken to stay as it is. A rate is that of the most reactive site that was found, however scarce, so a face with few such sites can seem as reactive as one with many. Steps, grain boundaries, dirt, later reactions, the precursor's decomposition in the gas and the growth of nuclei are left out, so a ratio of first steps' rates isn't a film's selectivity. This method's transition states missed our check against measurements: r²SCAN+rVV10 put 18 of 19, mostly of small molecules on silicon and metals, lower against the gas than experiments do, and was off by 0.38 eV on average (76% of their mean size, or 3.7 decades in a rate at 250 °C), and rev-vdW-DF2 by 0.30 eV (59%). A second check judged r²SCAN+rVV10's mean errors by pass marks that we fixed beforehand. Its measurements are mostly of small molecules, and its desorptions mostly of weakly bound ones, near 200 K. The 55 free-energy barriers to desorption from metals were 22% off, mostly too high, which passes, but is no better than guessing one value for all (rev-vdW-DF2 was 30% off, mostly too low, and misses). Without Au and Ag r²SCAN+rVV10's error is 32%, which would miss. The 31 on bare oxides and graphite were 18% off, which passes (rev-vdW-DF2 was 29% off, and misses). The 20 prefactors of desorption were 1.5 decades off, mostly too high, which only just passes, but is no better than guessing one value for all. The 16 free-energy barriers to a first reaction on metals were 26% off, mostly too low, which misses (rev-vdW-DF2 was 26% off, mostly too low, and misses). The 14 free-energy barriers to a layer's decomposition on metals were 51% off, mostly too high, which misses, and is no better than guessing one value for all (rev-vdW-DF2 was 50% off, and misses). The worst was four times too high, in a perfect layer that left its fragments no free site, and 3 more layers gave no value. The 10 chances that a precursor reacts at a collision were 4.2 decades off, too high in 8, which misses, and is no better than guessing one value for all (rev-vdW-DF2 was 4.0 decades off, too high in 8, and misses). About half of those references are our estimates from the dose that saturates a face, whereas the calculation is for its best site. The 12 chances that H₂ or CH₄ reacts at a collision with a metal were 1.6 decades off, too high in 12, which passes (rev-vdW-DF2 was 1.0 decades off, too high in 10, and passes). The 43 full layers' densities were 27% off, which misses. On metals the outcome was right for 42 of 43 molecules that react on heating, and 18 of 27 that leave whole, which misses. Another 5 of its slowest cases hadn't ended. No rate was checked for a precursor of Mo, Ru or Hf, on a native oxide, or for any precursor on a layer. Our oxidised TiN ends in a closed, ordered layer, in which each O is bonded to three Ti, with no terminal OH or open Ti. In r²SCAN+rVV10 at 250 °C, eight inhibitors reacted 3 to 26 decades more slowly on it than on our amorphous TiO₂, so a real, disordered oxide on TiN may be far more reactive. The SiO₂ slab isn't in its lowest form. The values here count from the slab as it was prepared, unless they say otherwise.", "definitions": "Energies are electronic ones, in eV, with no zero-point term. A binding energy, a top and a reaction energy count from the surface and the molecule apart, and are negative where they lie lower. A reaction's top is its highest saddle, or what stands in for one, and its products may lie higher still. Its barrier is that top above the whole molecule's bound state, as it's given. No barrier was searched between that state and the gas or a path's start, so the desorption barrier is taken as the binding's size. A reaction's values are those of the site where its path was followed, and its product may lie lower at another. A table of the fastest reaction's rates takes each method's own fastest at each temperature. A star marks what is bound to the surface, and ·H a molecule or ligand that has taken up a hydrogen.", "rates": {"about": "Rates are by transition-state theory, from each named method's energies on r²SCAN+rVV10's structures, with a value for each temperature. The spread is the range of the methods' logarithms. rev-vdW-DF2 and optB88-vdW are close kin, so their agreement shows little. Gases are ideal, with their translation, rigid rotation, symmetry number and spin. Calculated vibrations are r²SCAN+rVV10's harmonic ones, of the whole molecule and of the surface's light atoms that it engages. A small imaginary one counts as real, and any under 50 cm⁻¹ is raised to that. Estimated vibrations come from a rule of ours, which turns a gas's rigid motions into soft vibrations and is fitted to calculated ones, so their prefactors are only typical ones. On 919 calculated states, most of them outside that fit, it misses the free energy's thermal part by 12% on average (about 13-fold in a rate at 280 °C), and by far more with bulky ligands, so it's shifted to match a like calculated state where there is one. Where H₂ meets a precursor's fragment, the estimate for a top or an added product is instead the median of the like calculated ones, which misses those by 7% on average. Every site is taken to cover 0.2 nm², to match the calculated one, to ignore its neighbours and to trap each molecule that strikes it while it's empty. Desorption follows from that by detailed balance. “At once” marks a constant over kT/h, about 10¹³ s⁻¹, where this theory fails and no spread is given. A reaction's rate is how fast an unreacted site is converted for good, if that were its only reaction. A product can fall back until its by-product leaves, or until a further step uses it up, which is assumed to take a second. Only the time that a site spends unreacted is counted, so a rate can exceed that step's. The rate includes the wait for a molecule, so it can't exceed the collisions, and methods that all reach that limit may still differ on the barrier. Tunnelling, other conformers and a weakly bound molecule's free gliding are left out, so the spread isn't the whole error. These are single steps on an ideal face, and not rates of growth.", "celsius": [150, 250, 350], "pressures_Pa": {"precursor": 10, "co-reactant": 100}}, "surfaces": {"oxidised TiN": {"is": "TiN(111), with a full layer of O in the places of the next N, and H on one O in three", "note": "The full, ordered layer is an idealised ending.", "work_function_eV": {"r²SCAN+rVV10": 3.53}}, "SiO₂": {"is": "amorphous SiO₂ with 4.1 OH per nm²", "note": "This is one patch of 1.5 nm² of one glass, whose sites differ from each other and from other patches'. It has strained small rings, and hollows about 5 Å deep.", "slab's_band_edges_from_the_vacuum_eV": {"r²SCAN+rVV10": {"highest_filled": -8.15, "lowest_empty": -1.93}, "HSE06-D3(BJ)": {"highest_filled": -9.09, "lowest_empty": -1.75}}}}, "precursor_on_the_clean_surfaces": {"oxidised TiN": {"cell": "0.93 nm², 112 atoms before the gas, 3×3 k-points and 540 eV", "whole_molecule": {"held_by": "2 hydrogen bonds between its O and the face's H", "shortest_distances_Å": {"its O to the face's H": 2.18}, "bader_charge_of_the_bound_molecule_e": 0.04, "binding_energy_eV": {"r²SCAN+rVV10": -0.96, "rev-vdW-DF2": -0.8, "optB88-vdW": -1.02, "spread": "0.22 eV (23%)"}, "vibrations": "calculated", "desorption": {"log10_rate_constant_per_second": {"r²SCAN+rVV10": [8.1, 10.1, 11.4], "rev-vdW-DF2": [10.0, 11.6, 12.7], "optB88-vdW": [7.4, 9.5, 10.9], "spread": [2.6, 2.1, 1.8]}}}, "fastest_reaction_by_r²SCAN+rVV10_at_250_C": {"equation": "O–H* + RuCpEt(CO)₂ → O–RuEt(CO)₂* + CpH", "doubts": ["Some of these results are doubtful; see the notes after them."], "sort": "exchange of its C₅H₅ with the face's O–H", "lengths_at_its_top_Å": {"O–H, parting": 3.66, "H–C, forming": 1.1, "Ru–O, forming": 2.8}, "barrier_eV": {"r²SCAN+rVV10": 1.58, "rev-vdW-DF2": 1.58, "optB88-vdW": 1.41, "spread": "0.17 eV (11%)"}, "top_eV": {"r²SCAN+rVV10": 0.61, "rev-vdW-DF2": 0.77, "optB88-vdW": 0.39, "spread": "0.38 eV (62%)"}, "reaction_energy_with_the_by_product_in_the_gas_eV": {"r²SCAN+rVV10": -0.05, "rev-vdW-DF2": 0.05, "optB88-vdW": -0.2, "spread": "0.25 eV"}, "vibrations": "calculated and estimated", "notes_on_the_results": {"doubts": ["A constrained structure stands in for its transition state, so its rate is rough."]}}, "other_reactions": [{"equation": "O–H* + RuCpEt(CO)₂ → O–Ru(C₅H₅)(CO)₂* + C₂H₆", "r²SCAN+rVV10": {"top_eV": 1.68, "reaction_energy_with_the_by_product_in_the_gas_eV": -0.96}}]}, "SiO₂": {"cell": "1.45 nm², 101 atoms before the gas, 1×1 k-points and 540 eV", "doubts": ["Some of these results are doubtful; see the notes after them."], "whole_molecule": {"held_by": "2 hydrogen bonds between its O and the face's H", "shortest_distances_Å": {"its O to the face's H": 1.78}, "bader_charge_of_the_bound_molecule_e": 0.03, "binding_energy_eV": {"r²SCAN+rVV10": -1.08, "rev-vdW-DF2": -0.96, "optB88-vdW": -1.32, "HSE06-D3(BJ)": -1.16, "ωB97M-V": -1.03, "spread": "0.36 eV (33%)"}, "vibrations": "calculated", "desorption": {"log10_rate_constant_per_second": {"r²SCAN+rVV10": [7.8, 10.0, 11.4], "rev-vdW-DF2": [9.1, 11.1, 12.4], "optB88-vdW": [4.9, 7.6, 9.5], "HSE06-D3(BJ)": [6.8, 9.2, 10.8], "ωB97M-V": [8.3, 10.4, 11.8], "spread": [4.2, 3.5, 2.9]}}}, "fastest_reaction_by_r²SCAN+rVV10_at_250_C": {"equation": "O–H* + RuCpEt(CO)₂ → O–Ru(C₅H₅)(CO)₂* + C₂H₆", "doubts": ["Its top is the highest structure on the lowest way through all that DFT's search calculated, and may be no true saddle.", "Some of these results are doubtful; see the notes after them."], "sort": "exchange of its Et with the face's O–H", "lengths_at_its_top_Å": {"O–H, parting": 1.42, "Ru–C, parting": 2.34, "H–C, forming": 1.39, "Ru–O, forming": 3.1}, "barrier_eV": {"r²SCAN+rVV10": 1.19, "rev-vdW-DF2": 1.11, "optB88-vdW": 1.16, "HSE06-D3(BJ)": 1.22, "ωB97M-V": 1.09, "spread": "0.13 eV (11%)"}, "top_eV": {"r²SCAN+rVV10": 0.11, "rev-vdW-DF2": 0.14, "optB88-vdW": -0.16, "HSE06-D3(BJ)": 0.06, "ωB97M-V": 0.06, "spread": "0.30 eV (273%)"}, "reaction_energy_with_the_by_product_in_the_gas_eV": {"r²SCAN+rVV10": -1.17, "rev-vdW-DF2": -1.12, "optB88-vdW": -1.42, "HSE06-D3(BJ)": -1.27, "ωB97M-V": -1.4, "spread": "0.30 eV (26%)"}, "desorption_barrier_of_the_by_product_eV": {"r²SCAN+rVV10": 0.19, "rev-vdW-DF2": 0.16, "optB88-vdW": 0.24, "HSE06-D3(BJ)": 0.19, "ωB97M-V": 0.19, "spread": "0.08 eV (42%)"}, "vibrations": "calculated", "notes_on_the_results": {"doubts": ["An approximate top stands in for its transition state, so its rate is rough."]}}, "other_reactions": [{"equation": "O–H* + RuCpEt(CO)₂ → O–RuEt(CO)₂* + CpH", "doubts": ["Some of these results are doubtful; see the notes after them."], "r²SCAN+rVV10": {"top_eV": 0.49, "reaction_energy_with_the_by_product_in_the_gas_eV": 1.08, "the_same_with_the_product_settled_to_a_lower_form_which_the_rates_do_not_use_eV": 0.85}, "notes_on_the_results": {"doubts": ["Its rate has the by-product leave before the product takes its settled form, which has more bonds to the face. If the two go together, the reaction may last more readily than its rate says, by up to 2.1 decades in r²SCAN+rVV10 at 250 °C."]}}, {"equation": "RuCpEt(CO)₂ → Ru(C₅H₅)Et(CO)* + CO", "r²SCAN+rVV10": {"top_eV": 1.34, "reaction_energy_with_the_by_product_in_the_gas_eV": 1.46, "the_same_with_the_product_settled_to_a_lower_form_which_the_rates_do_not_use_eV": 1.31}}], "notes_on_the_results": {"doubts": ["D3's coefficients for Ru switch near these structures, by a step of about 0.08 eV for each such atom, so HSE06-D3(BJ)'s values are less sure."]}}}, "co_reactant_on_the_clean_surface": {"oxidised TiN": {"cell": "0.93 nm², 112 atoms before the gas, 3×3 k-points and 540 eV", "whole_molecule": {"held_by": "no bond or hydrogen bond, going by distances", "shortest_distances_Å": {"its H to the face's H": 2.23}, "bader_charge_of_the_bound_molecule_e": 0.0, "binding_energy_eV": {"r²SCAN+rVV10": -0.08, "rev-vdW-DF2": -0.08, "optB88-vdW": -0.1, "spread": "0.02 eV"}, "vibrations": "calculated", "desorption": {"log10_prefactor_per_second_at_250_C": 12.7, "log10_rate_constant_per_second": {"r²SCAN+rVV10": [12.8, 12.8, 12.8], "rev-vdW-DF2": [12.8, 12.8, 12.8], "optB88-vdW": [12.6, 12.6, 12.6], "spread": [0.2, 0.2, 0.2]}}}, "fastest_reaction_by_r²SCAN+rVV10_at_250_C": {"equation": "OH* + H₂ → H* + H₂O", "sort": "condensation of its H–H with the face's O–H group", "lengths_at_its_top_Å": {"H–H, parting": 1.14, "H–O, forming": 1.04, "Ti–H, forming": 1.76}, "barrier_eV": {"r²SCAN+rVV10": 2.64, "rev-vdW-DF2": 2.62, "optB88-vdW": 2.71, "spread": "0.09 eV (3%)"}, "top_eV": {"r²SCAN+rVV10": 2.56, "rev-vdW-DF2": 2.54, "optB88-vdW": 2.6, "spread": "0.06 eV (2%)"}, "reaction_energy_with_the_by_product_in_the_gas_eV": {"r²SCAN+rVV10": 1.66, "rev-vdW-DF2": 1.53, "optB88-vdW": 1.62, "spread": "0.13 eV (8%)"}, "desorption_barrier_of_the_by_product_eV": {"r²SCAN+rVV10": 0.65, "rev-vdW-DF2": 0.59, "optB88-vdW": 0.62, "spread": "0.06 eV (9%)"}, "vibrations": "calculated", "log10_prefactor_per_second_at_250_C": 10.5}, "log10_rate_of_the_fastest_reaction_per_site_per_second": {"r²SCAN+rVV10": [-27.7, -21.6, -17.6], "rev-vdW-DF2": [-27.4, -21.4, -17.4], "optB88-vdW": [-28.1, -22.0, -17.9], "spread": [0.7, 0.6, 0.5]}, "other_reactions": [{"equation": "H₂ → H* + H*", "r²SCAN+rVV10": {"top_eV": 2.7, "reaction_energy_eV": 1.2}}]}}, "co_reactant_on_what_the_precursor_leaves_at_250_C": {"oxidised TiN": {"cell": "0.93 nm², 123 atoms before the gas, 3×3 k-points and 540 eV", "whole_molecule": {"held_by": "no bond or hydrogen bond, going by distances", "shortest_distances_Å": {"its H to the face's H": 2.2}, "bader_charge_of_the_bound_molecule_e": 0.01, "binding_energy_eV": {"r²SCAN+rVV10": -0.11, "rev-vdW-DF2": -0.11, "optB88-vdW": -0.14, "spread": "0.03 eV (27%)"}, "vibrations": "calculated", "desorption": {"log10_prefactor_per_second_at_250_C": 13.0, "log10_rate_constant_per_second": {"r²SCAN+rVV10": [12.9, 12.9, 12.9], "rev-vdW-DF2": [12.9, 12.9, 12.9], "optB88-vdW": [12.5, 12.6, 12.7], "spread": [0.4, 0.3, 0.2]}}}, "fastest_reaction_by_r²SCAN+rVV10_at_250_C": {"equation": "RuEt(CO)₂* + H₂ → RuH(CO)₂* + C₂H₆", "doubts": ["Some of these results are doubtful; see the notes after them."], "sort": "transfer of its hydrogen to the fragment's Et", "lengths_at_its_top_Å": {"H–H, parting": 1.17, "Ru–C, parting": 2.27, "H–C, forming": 1.44, "Ru–H, forming": 1.67}, "barrier_eV": {"r²SCAN+rVV10": 1.25, "rev-vdW-DF2": 1.27, "optB88-vdW": 1.36, "spread": "0.11 eV (9%)"}, "top_eV": {"r²SCAN+rVV10": 1.14, "rev-vdW-DF2": 1.17, "optB88-vdW": 1.22, "spread": "0.08 eV (7%)"}, "reaction_energy_with_the_by_product_in_the_gas_eV": {"r²SCAN+rVV10": 1.02, "rev-vdW-DF2": 1.24, "optB88-vdW": 1.26, "spread": "0.24 eV (24%)"}, "desorption_barrier_of_the_by_product_eV": {"r²SCAN+rVV10": 0.18, "rev-vdW-DF2": 0.35, "optB88-vdW": 0.38, "spread": "0.20 eV (111%)"}, "vibrations": "calculated", "log10_prefactor_per_second_at_250_C": 10.8, "notes_on_the_results": {"doubts": ["A stretch of its way has no located saddle, and a higher one may lie there."]}}, "log10_rate_of_the_fastest_reaction_per_site_per_second": {"r²SCAN+rVV10": [-10.5, -7.8, -6.0], "rev-vdW-DF2": [-10.8, -8.1, -6.2], "optB88-vdW": [-11.5, -8.6, -6.6], "spread": [1.0, 0.8, 0.6]}}, "SiO₂": {"cell": "1.45 nm², 115 atoms before the gas, 1×1 k-points and 540 eV", "whole_molecule": {"held_by": "no bond or hydrogen bond, going by distances", "shortest_distances_Å": {"its H to the face's H": 2.19}, "bader_charge_of_the_bound_molecule_e": 0.01, "binding_energy_eV": {"r²SCAN+rVV10": -0.1, "rev-vdW-DF2": -0.09, "optB88-vdW": -0.11, "HSE06-D3(BJ)": -0.11, "ωB97M-V": -0.1, "spread": "0.02 eV (20%)"}, "vibrations": "calculated", "desorption": {"log10_rate_constant_per_second": {"r²SCAN+rVV10": ["at once", "at once", "at once"], "rev-vdW-DF2": ["at once", "at once", "at once"], "optB88-vdW": ["at once", "at once", 13.1], "HSE06-D3(BJ)": ["at once", "at once", 13.1], "ωB97M-V": ["at once", "at once", "at once"]}}}, "fastest_reaction_by_r²SCAN+rVV10_at_250_C": {"equation": "Ru(C₅H₅)(CO)₂* + H₂ → RuH(C₅H₅)(CO)₂* + H*, with that H on an atom that held the fragment, and then RuC₇H₆O₂ leaves to the gas", "doubts": ["Some of these results are doubtful; see the notes after them."], "sort": "scission of its H–H bond across the fragment's bond to the face", "lengths_at_its_top_Å": {"H–H, parting": 0.76, "H–O, forming": 2.11, "Ru–H, forming": 2.37}, "barrier_eV": {"r²SCAN+rVV10": 1.15, "rev-vdW-DF2": 1.13, "optB88-vdW": 1.13, "HSE06-D3(BJ)": 1.19, "ωB97M-V": 1.19, "spread": "0.06 eV (5%)"}, "top_eV": {"r²SCAN+rVV10": 1.06, "rev-vdW-DF2": 1.04, "optB88-vdW": 1.02, "HSE06-D3(BJ)": 1.08, "ωB97M-V": 1.09, "spread": "0.07 eV (7%)"}, "reaction_energy_with_the_by_product_in_the_gas_eV": {"r²SCAN+rVV10": 0.25, "rev-vdW-DF2": 0.29, "optB88-vdW": 0.64, "HSE06-D3(BJ)": 0.24, "ωB97M-V": 0.35, "spread": "0.40 eV (160%)"}, "desorption_barrier_of_the_by_product_eV": {"r²SCAN+rVV10": 0.9, "rev-vdW-DF2": 0.83, "optB88-vdW": 1.1, "HSE06-D3(BJ)": 1.02, "ωB97M-V": 0.96, "spread": "0.27 eV (30%)"}, "vibrations": "calculated", "log10_prefactor_per_second_at_250_C": 12.0, "notes_on_the_results": {"doubts": ["Its by-product was taken away and the rest relaxed. A short scan of any bond that held it met nothing harder than the reaction itself, but no saddle was searched for, so the rate is an upper limit."]}}, "log10_rate_of_the_fastest_reaction_per_site_per_second": {"r²SCAN+rVV10": [-8.7, -6.1, -4.4], "rev-vdW-DF2": [-8.5, -6.0, -4.2], "optB88-vdW": [-8.3, -5.8, -4.1], "HSE06-D3(BJ)": [-8.9, -6.3, -4.5], "ωB97M-V": [-9.0, -6.4, -4.6], "spread": [0.7, 0.6, 0.5]}, "other_reactions": [{"equation": "Ru(C₅H₅)(CO)₂* + H₂ → RuH(CO)₂* + CpH", "r²SCAN+rVV10": {"top_eV": 1.81, "reaction_energy_with_the_by_product_in_the_gas_eV": 1.3}, "notes_on_the_results": {"doubts": ["At its path's end the fragment's metal has lost its last bond to the face, which the equation doesn't show."]}}]}}, "comparison": {"about": "These are calculated steps on ideal slabs, and no forecast of whether or where a film grows, even where the methods agree. A rule that we built on such steps called 22 of 50 published cases of selective deposition rightly (44%), where always saying “no selectivity” gets 25. What follows comes from the same states as the rates above. The precursor's uptake is how often an empty site gains it for at least a second. Where the bound molecule stays that long, every collision is assumed to count, less any that a calculated saddle before that state turns back. Otherwise it's the collisions times the chance of its likeliest reaction that leaves its central atom there. It has a range where a product can fall back or carry that atom off, or where the whole molecule, if it ignored its neighbours, would fill most sites but leaves within a second, as the further step that uses that state up takes a second or no time. Where r²SCAN+rVV10 has a by-product leave within that second, its calculated exit is the further step, and gives no range.", "log10_of_the_precursor's_uptake_on_oxidised TiN_over_that_on_SiO₂": {"r²SCAN+rVV10": [-9.4, -7.9, -6.9], "rev-vdW-DF2": [-11.0, -9.2, -8.0], "optB88-vdW": [-9.9, -8.3, -7.2], "spread": [1.6, 1.3, 1.1]}, "at_250_C": "By r²SCAN+rVV10, on oxidised TiN the precursor is taken up by reacting (O–H* + RuCpEt(CO)₂ → O–RuEt(CO)₂* + CpH), at very roughly 10^-10 s⁻¹. On oxidised TiN the top is no saddle, so the rate is rough. On SiO₂ the precursor is taken up by reacting (O–H* + RuCpEt(CO)₂ → O–Ru(C₅H₅)(CO)₂* + C₂H₆), at very roughly 10^-2 s⁻¹. On SiO₂ the top is approximate, so the rate is rough. Its calculated uptake is at least tenfold faster on SiO₂ by all 3 methods."}, "run_times": {"about": "Measured hours of all the calculations that this pair draws on, most of which other records share. A card is a GPU.", "programs": ["dft", "dft", "PET-MAD-S 1.6.0", "simple-dftd3 1.7"], "r²SCAN+rVV10": {"core_hours": 1058.51, "card_hours": 0.09}, "rev-vdW-DF2": {"core_hours": 67.8}, "optB88-vdW": {"core_hours": 67.2}, "HSE06-D3(BJ)": {"core_hours": 2.03, "card_hours": 0.11}, "ωB97M-V": {"core_hours": 4.29, "card_hours": 0.27}, "searches, and other runs": {"core_hours": 361.88, "card_hours": 0.25}}}